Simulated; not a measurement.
{"what": "The passage of one Pd atom through monolayer h-BN with a divacancy.", "series": ["Metals through monolayer h-BN with a divacancy (the metal changes)", "Pd through openings in monolayer h-BN (the opening changes)", "Pd through sheets with a divacancy (the sheet changes)"], "method": "Plane-wave PAW DFT in our DFT code, with a smooth cutoff about 510 eV, Gaussian smearing of 0.01 eV, a dipole correction and a search for lower electronic states at each minimum and top. Structures, and every value that names no other method, are from r²SCAN+rVV10 on Γ alone, at its own lattice constant. The values of HSE06+rVV10, rev-vdW-DF2, RPBE are single points at those structures, and not their own minima or saddles. HSE06's rVV10 has our DFT code's own fitted damping. RPBE has no dispersion. The periodic cell is neutral, with one guest, and the sheet free-standing, with no substrate, metal film or field. Energies are static, with no zero-point or thermal terms, and with collinear spin and no spin–orbit coupling.", "search": "The learned potential PET-MAD-S 1.6 proposed the structures: it dropped the atom on up to ten spots of each face (or of one, where they're alike) and put it at 16 random places in the sheet, all within 2.5 Å of the defect's middle, and relaxed 1 way through, of which 1 had its minima relaxed in DFT. The minima and tops given here were then relaxed in r²SCAN+rVV10, with every atom free and the cell fixed, the tops by a climbing elastic band. The atom was also dropped into the widest channel in r²SCAN+rVV10 itself. The path is the lowest over all those hops, which may be joined through copies by symmetry. Hops that looked far lower than the highest weren't climbed. No path was tried on which the atom stays behind in place of one of the sheet's, so a lower route may exist.", "lab_check": "The barriers are unchecked, as we found no measured one for a metal's passage through a known opening. Against related measurements, mostly on supported sheets or bulk crystals, r²SCAN+rVV10 missed two of our marks. Taking a top under the free atom's energy plus 0.3 eV as passable, it gave 4 of 5 reported outcomes (3 of them inferred with DFT's help), but not the only one that was blocked, Au at bilayer silica. For K on graphene it gave a binding 46% (0.46 eV) stronger, and a height just over 7% lower, than those on graphite, against marks of 25% and 7%. It met our marks on 6 bond lengths in graphene's holes (1.2% off on average; 4 are EXAFS fits of N-doped carbon powders) and on adatoms' sites and magnetism (5 of 6 right, but not Co's site).", "known_errors": "The search can miss a lower path or minimum. A second one, with other random starts and twice the effort, moved 5 of 58 random cases' barriers by over 0.1 eV: one down by 0.4 eV (53%), and four up by 8 to 14%. Another learned potential led DFT to a barrier over 0.1 eV lower in 2 of 27 (by 4 to 5%), and to such a deeper minimum in 1 of 28 (by 7% of its binding). Cells about twice as large moved 10 barriers by 0.05 eV on average (1.5% of their mean, but 45% of the smallest), and their binding energies by up to 7%, though the cases that depend most on the k-mesh weren't among them. In 4 cases VASP, on the same structures, differed by up to 0.02 eV in the barrier (at most 8%) and up to 0.13 eV in the binding energy (29% of that one).", "definitions": "A minimum counts if the guest has pulled none of the sheet's atoms from its place and lies within 3.3 Å of the defect's axis, or else only where no other was found. A landing is the lowest such one that an atom dropped from that side relaxed into, which can lie within the sheet, or at which the proposed paths stopped at over 0.5 Å from the middle on that side, if the way from there has the same top. A barrier is the path's top over that landing, so it leaves out the energy to get away again afterwards. The binding energy is the free atom's and the empty sheet's, less that of the deepest minimum that counts, which needn't lie on the path. A height is over the sheet's middle plane, as that lies about the atom. The solid metal is fcc Pd.", "empty_sheet": {"cell": "B35N35", "unstrained_lattice_constant_A": 2.499, "faces_are_alike": true, "widest_straight_channel_radius_to_the_nuclei_A": 1.9, "buckling_A": 0.02, "cell_moment_muB": {"r²SCAN+rVV10": 0.0, "HSE06+rVV10": 0.0, "rev-vdW-DF2": 0.0, "RPBE": 0.0}, "highest_filled_and_lowest_empty_level_from_the_upper_vacuum_eV": {"r²SCAN+rVV10": [-6.04, -4.43], "HSE06+rVV10": [-6.59, -4.02]}, "about": "This is the lowest form that was found from starts near the plain cut. One whose atoms have hopped to other sites could be lower.", "largest_move_as_the_opening_relaxed_A": 0.24}, "free_atom_moment_muB": {"r²SCAN+rVV10": 0.0, "HSE06+rVV10": 0.0, "rev-vdW-DF2": 0.0, "RPBE": 0.0}, "outcome": "In r²SCAN+rVV10 the opening holds the atom 5.1 eV more tightly than the perfect sheet does, so getting away costs more than passing.", "energies": {"barrier_from_above_eV": {"r²SCAN+rVV10": 0.77, "HSE06+rVV10": 0.75, "rev-vdW-DF2": 0.8, "RPBE": 0.87}, "binding_energy_eV": {"r²SCAN+rVV10": 6.36, "HSE06+rVV10": 5.77, "rev-vdW-DF2": 5.86, "RPBE": 4.88}, "top_over_the_free_atom_eV": {"r²SCAN+rVV10": -5.59, "HSE06+rVV10": -5.02, "rev-vdW-DF2": -5.07, "RPBE": -4.01}, "deepest_minimum_over_the_solid_metal_eV": {"r²SCAN+rVV10": -1.92}, "top_over_the_solid_metal_eV": {"r²SCAN+rVV10": -1.15}, "deepest_minimum_over_an_adatom_on_the_perfect_sheet_eV": {"r²SCAN+rVV10": -5.07, "HSE06+rVV10": -4.78, "rev-vdW-DF2": -4.75, "RPBE": -4.4}, "top_over_an_adatom_on_the_perfect_sheet_eV": {"r²SCAN+rVV10": -4.3, "HSE06+rVV10": -4.03, "rev-vdW-DF2": -3.96, "RPBE": -3.53}}, "agreement": {"barrier_from_above": "The 4 functionals span 0.12 eV (16% of r²SCAN+rVV10's value), and agree on the sign.", "binding_energy": "The 4 functionals span 1.48 eV (23% of r²SCAN+rVV10's value), and agree on the sign.", "top_over_the_free_atom": "The 4 functionals span 1.58 eV (28% of r²SCAN+rVV10's value), and agree on the sign."}, "rates": {"about": "log₁₀ of the passages a second of an atom at the upper landing, by Arrhenius's law with an assumed, and not calculated, attempt frequency of 10¹³ per second. It leaves out getting away on the far side, and the atom's leaving by easier ways.", "at_100_C": {"r²SCAN+rVV10": 2.6, "HSE06+rVV10": 2.9, "rev-vdW-DF2": 2.2, "RPBE": 1.2, "spread_in_decades": 1.6}, "at_400_C": {"r²SCAN+rVV10": 7.2, "HSE06+rVV10": 7.4, "rev-vdW-DF2": 7.0, "RPBE": 6.5, "spread_in_decades": 0.9}}, "landing_from_above": {"height_A": 0.78, "nearest_neighbours_A": {"N": [2.06, 2.06], "B": [2.08, 2.08]}, "guest_hirshfeld_moment_muB": 0.8, "guest_bader_charge_e": 0.16, "largest_move_of_a_sheet_atom_A": 0.44, "cell_moment_muB": {"r²SCAN+rVV10": 2.0, "HSE06+rVV10": 2.0, "rev-vdW-DF2": 2.0, "RPBE": 2.0}, "highest_filled_and_lowest_empty_level_from_the_upper_vacuum_eV": {"r²SCAN+rVV10": [-5.44, -4.32], "HSE06+rVV10": [-6.11, -4.05]}}, "top_of_the_path": {"height_A": -0.0, "nearest_neighbours_A": {"N": [2.02, 2.02], "B": [2.05, 2.05]}, "guest_hirshfeld_moment_muB": 0.62, "guest_bader_charge_e": 0.15, "largest_move_of_a_sheet_atom_A": 0.53, "cell_moment_muB": {"r²SCAN+rVV10": 2.0, "HSE06+rVV10": 2.0, "rev-vdW-DF2": 2.0, "RPBE": 2.0}, "highest_filled_and_lowest_empty_level_from_the_upper_vacuum_eV": {"r²SCAN+rVV10": [-5.72, -4.78], "HSE06+rVV10": [-6.3, -4.54]}, "energy_of_bending_the_sheet_alone_eV": 1.1}, "path": {"about": "From above to below, in r²SCAN+rVV10. Energies count from the landing from above, and the images' include the smearing's entropy.", "steps": [{"minimum_eV": 0.0, "height_A": 0.78, "nearest_neighbours_A": {"N": [2.06, 2.06], "B": [2.08, 2.08]}}, {"hop": "climbed", "top_eV": 0.77, "images_height_A": [0.78, 0.7, -0.0, -0.71, -0.78], "images_eV": [0.0, 0.07, 0.77, 0.06, 0.0], "images_cell_moment_muB": [2.0, 2.0, 2.0, 2.0, 2.0]}, {"minimum_eV": 0.0, "height_A": -0.78, "nearest_neighbours_A": {"N": [2.06, 2.06], "B": [2.08, 2.08]}}], "crosses_this_far_from_the_axis_A": 0.1}, "structures": {"about": "Cartesian positions in Å, from r²SCAN+rVV10, of the guest and of 24 of the sheet's atoms about its way.", "cell": [[14.996, 0.0, 0.0], [-7.498, 12.987, 0.0], [0.0, 0.0, 14.0]], "empty": ["B -1.95 2.53 0.00", "N -0.71 1.88 0.00", "N -1.90 3.98 0.00", "B 1.90 -3.95 0.00", "B 0.79 -1.63 0.00", "N 1.93 -2.51 0.00", "B 1.81 0.13 0.00", "N 3.14 -0.41 0.00", "B 0.60 2.41 0.00", "N 1.81 1.63 0.00", "B -0.63 4.66 0.00", "N 0.61 3.90 0.00", "B 3.19 -1.84 0.00", "B 4.37 0.33 0.00", "B 3.07 2.43 0.00", "N -4.39 -0.34 0.00", "B -4.35 -1.78 0.00", "N -3.07 -2.48 0.00", "B -3.17 0.42 0.00", "N -1.98 -0.32 -0.01", "N -3.20 1.85 0.00", "B -0.57 -3.87 0.00", "B -1.79 -1.72 0.00", "N -0.51 -2.38 0.00"], "landing_from_above": ["Pd -0.02 0.01 0.98", "B -1.84 2.51 0.23", "N -0.56 1.91 0.40", "N -1.86 3.97 0.07", "B 1.86 -3.97 0.05", "B 0.56 -1.87 0.30", "N 1.84 -2.51 0.18", "B 1.90 0.45 0.30", "N 3.10 -0.34 0.18", "B 0.65 2.59 0.14", "N 1.91 1.86 0.09", "B -0.62 4.71 -0.02", "N 0.64 4.01 -0.05", "B 3.10 -1.79 0.16", "B 4.37 0.38 0.05", "B 3.15 2.56 -0.05", "N -4.37 -0.37 0.08", "B -4.39 -1.81 -0.01", "N -3.15 -2.56 -0.04", "B -3.09 0.33 0.23", "N -1.93 -0.47 0.40", "N -3.09 1.79 0.21", "B -0.64 -4.01 -0.04", "B -1.92 -1.86 0.14", "N -0.65 -2.58 0.10"], "top_of_the_path": ["Pd -0.06 0.04 0.00", "B -1.85 2.52 -0.24", "N -0.59 1.92 -0.51", "N -1.87 3.98 -0.21", "B 1.87 -3.99 0.03", "B 0.58 -1.91 0.07", "N 1.86 -2.53 0.02", "B 1.95 0.45 -0.08", "N 3.12 -0.34 -0.02", "B 0.63 2.59 -0.36", "N 1.90 1.86 -0.25", "B -0.63 4.71 -0.23", "N 0.64 4.02 -0.28", "B 3.11 -1.79 0.00", "B 4.39 0.38 -0.03", "B 3.16 2.56 -0.17", "N -4.38 -0.37 0.21", "B -4.39 -1.81 0.23", "N -3.16 -2.57 0.28", "B -3.10 0.35 0.24", "N -1.96 -0.44 0.50", "N -3.09 1.78 0.00", "B -0.64 -4.02 0.17", "B -1.93 -1.84 0.36", "N -0.66 -2.58 0.25"]}, "run_times": ["relaxation with r²SCAN+rVV10 in our DFT code (2 atoms): 4 s on 8 vCPUs (AMD EPYC).", "starting structures, relaxed by the learned potential PET-MAD-S 1.6 (70 atoms): 67 s on 4 vCPUs (AMD EPYC).", "r²SCAN+rVV10 relaxations in our DFT code, with searches for lower electronic states, 21 runs (70 to 71 atoms): 45 to 223 s each on 16 vCPUs (AMD EPYC).", "a search for resting places and paths, by the learned potential PET-MAD-S 1.6 (71 atoms): 196 s on 8 vCPUs (AMD EPYC).", "r²SCAN+rVV10 climbing elastic band in our DFT code, with a search for lower electronic states at its top (71 atoms): 389 s on 16 vCPUs (AMD EPYC).", "single points in our DFT code, with searches for lower electronic states, by r²SCAN+rVV10, rev-vdW-DF2, RPBE, 4 runs (1 to 71 atoms): 96 to 225 s each on 16 vCPUs (AMD EPYC).", "HSE06+rVV10 single point in our DFT code, started from r²SCAN+rVV10's, with searches for lower electronic states, 4 runs (1 to 71 atoms): 22 to 28 s each on one H200.", "single points in our DFT code, with searches for lower electronic states, by r²SCAN+rVV10 (70 atoms): 132 s on 16 vCPUs (AMD EPYC).", "r²SCAN+rVV10 relaxation of the solid metal in our DFT code (1 atoms): 19 s on 8 vCPUs (AMD EPYC)."]}